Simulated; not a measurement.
{"formula": "KBi4F13", "space_group": "I-4", "property": "point defect", "of": {"defect": "Ba on K's site"}, "method": {"name": "r²SCAN supercell at one k-point, searched from several starting structures in PBEsol, relaxed in VASP, given its energies by single points in our DFT code, corrected for its size, and set against HSE06's band edges", "program": "VASP 6.6.1 for the supercells' structures, with our DFT code for their energies, our DFT code for the band edges and the permittivity, and pydefect 0.10.1 for the correction", "known_error": "Twenty donors' levels were 0.15 eV from measured ones on average, but the seven deeper than 0.1 eV were 0.4 off and the worst 1.4; formation energies were 0.5 eV off for Schottky and Frenkel pairs, nearly all in halides, and a like calculation of neutral oxygen vacancies was 0.8 eV off. All those tests but the oxygen vacancies' had VASP's energies for the supercells, and not our DFT code's. The cells weren't relaxed again in our DFT code, which would usually change the energies only slightly."}, "notes": ["Charges from +1 to −1 were calculated, in a supercell of 72 atoms whose images lie 11.1 Å apart. There, at one mean-value k-point, away from Γ, VASP relaxed eleven defect structures with PBEsol, and then, with r²SCAN, the best at each charge that the defect held. A relaxation stops, often at its first step in the second functional, once it is predicted to gain under 4 meV more in the first or 8 meV in the second, and that gain is counted. One that runs out of steps may have up to 50 meV left. The size correction (after Kumagai and Oba) uses a static permittivity of 19 to 31 by axis.", "Only the nearest neighbours are listed, so longer bonds may be left out. In such a compound of Bi, HSE06's gap may be too wide as well as too narrow, and the levels' depths err with it. The edges' error also passes into the formation energies of charged states, and of those with a shallow or localised carrier.", "The remaining notes are on the crystal's structure and ground state.", "Without spin–orbit coupling, the gap in r²SCAN of a compound of Pb, Bi or Po can be far wider than the real one, as it is in PbTe and Bi₂Te₃.", "With spin–orbit coupling a gap in r²SCAN is usually too narrow, so it needn't be nearer the real one than the gap without."], "caution": "Some of these results are doubtful; see the notes after them.", "structure": {"cell": {"a": 9.131, "c": 6.227}, "sites": [["K", "2a", 0, 0, 0], ["Bi", "8g", 0.0552, 0.2998, 0.5072], ["F", "2c", 0, 0.5, 0.25], ["F", "8g", 0.0636, 0.3579, 0.893], ["F", "8g", 0.0879, 0.8561, 0.6723], ["F", "8g", 0.118, 0.7664, 0.2759]], "relaxed_in": "r²SCAN", "starting_structure": "a guess, made by putting other elements into another crystal's structure, and relaxing or resizing it with learned potentials"}, "values": {"host_band_gap_eV": 6.61, "stable_charges": [1, 0, -1], "transition_levels": [{"charges": "+1/0", "above_valence_band_eV": null, "below_conduction_band_eV": null}, {"charges": "0/-1", "above_valence_band_eV": null, "below_conduction_band_eV": null}], "formation_energy_with_fermi_level_at_valence_band_top_eV": {"+1": -4.1, "0": null, "-1": 7.14}, "formation_energy_with_fermi_level_in_mid_gap_eV": -0.8, "growth_for_these_energies": {"favours_the_defect": "most", "chemical_potentials_from_elements_at_0_K_eV": {"Ba": -5.88, "K": -3.09}, "in_equilibrium_with": ["elemental Bi", "solid BiF₃ from the Materials Project", "solid Ba₄Bi₃F₁₇ from the Materials Project"]}, "unpaired_electrons": {"+1": 0, "0": 1, "-1": 0}}, "ground_state": {"method": "r²SCAN", "program": "our DFT code", "energy_above_hull_meV_per_atom": 0, "magnetic_order": "none"}, "notes_on_the_results": {"notes": ["Aligned by the mean electrostatic potential, HSE06's valence-band top lies 0.66 eV below r²SCAN's, and its conduction-band bottom 0.25 eV above r²SCAN's, whose gap is 5.69 eV with the supercell's settings. These values leave out spin–orbit coupling, which narrows the ground state's gap by 0.80 eV. Unless it is said below, a deep level stays put while those edges move, so its depth changes by that edge's shift.", "The formation energies and levels are from single points in our DFT code with r²SCAN, at the same k-point, on the structures that VASP relaxed: the perfect cell's and the defect's at charges of +1, 0 and −1, and also as the trapped electron distorts it. The elements' energies are our DFT code's too, as the chemical potentials are. The structures, the spins, the orbitals that decide which states count and the relaxation that follows a capture are VASP's. So are r²SCAN's own gap and band edges above, and the energy by which the perfect crystal traps a carrier, which therefore compares only roughly with the energies here.", "The charges' crossing (+1/−1) lies 5.62 eV above the valence-band top.", "At a charge of +1, it has 8 F at 2.60 to 2.85 Å, where K had 8 F at 2.56 to 2.94 Å. At a charge of −1, it has 9 F at 2.62 to 3.15 Å, where K had 8 F at 2.56 to 2.94 Å, and 2 F atoms have moved 0.8 Å off their sites. At a charge of 0 the defect has the localised electron. 76% of its orbital is on one Bi. The Bi's 7 bonds to F, of 2.20 to 2.54 Å, change by between −0.09 and +0.75 Å. The Bi moves 0.43 Å relative to those neighbours.", "The following capture's numbers are only for information, and aren't settled, since the energy of one of its two charges isn't. At a charge of 0 the defect can capture a hole from the valence-band top, which frees 5.09 eV. The atoms then move, by 7.2 amu^½ Å in mass-weighted distance, and give 2.02 eV to phonons, so the emission peaks at 3.07 eV. Of that relaxation, 0.54 eV is the correction for the cell's size, mostly for the ions' polarisation beyond it. The motion and its forces are only those within the cell. By the forces that set off that motion, the phonons' mean energy is 32 meV, and so the Huang–Rhys factor is 63. That makes the band 0.60 eV wide at half its height in the cold, and 0.81 eV at 300 K. The two states' parabolas cross 1.2 eV up, which is the classical barrier to capture without light. Any error in HSE06's gap passes into these energies.", "At a charge of −1 the extra electrons spread widely from each of the search's usual starting structures that settled in PBEsol, whose conduction band lies too low. So four distorted starting structures were relaxed again at a k-point where that band lies 0.12 eV higher. The lowest structure that kept those electrons localised was relaxed in r²SCAN at the usual k-point, and kept them there too.", "An electron traps itself beside it by 1.53 eV, and in the perfect crystal by 1.45 eV, both by VASP, so the defect hardly binds it, and the energy and levels at a charge of 0 aren't counted.", "These numbers aren't settled, and are only for information. With the Fermi level at the valence-band top, the formation energy came out at 0.99 eV at a charge of 0. A localised carrier's energy is from an orbital of the distorted cell without it, and moves with its band edge from r²SCAN to HSE06. Counted from the valence-band top, the runs put the level (+1/0) at 5.09 eV and the level (0/−1) at 6.15 eV.", "F₂ is taken as no richer than at 1000 K and 1 bar, and all else is at 0 K. With the Fermi level less than 4.10 eV above the valence-band top its energy is below zero, so it would form until it had pushed the Fermi level back."]}, "run_times": {"this_property": ["Our DFT code, HSE06 single point with band energies (18 atoms, 3×3×3 k-mesh, bands at 3 k-points): 64 s on 16 vCPUs (Intel Xeon).", "Our DFT code, r²SCAN single point with band energies (18 atoms, 5×5×5 k-mesh, bands at 4 k-points): 26 s on 4 vCPUs (Intel Xeon).", "Our DFT code, r²SCAN DFPT Γ-point phonons, permittivity and Born charges with their ground state (18 atoms, 32 k-points, further k-points of its own for the field's response): 33 s on 16 vCPUs (AMD EPYC).", "pydefect, finite-size charge corrections, 20 runs: 2 to 4 s each on 4 vCPUs, summing to 53 s.", "Our DFT code, r²SCAN single point, 5 runs (72 atoms, 1 k-point): from 26 s (charged cell) to 42 s (spin-polarised) on 4 vCPUs (Intel Xeon), summing to 2.6 min.", "Our DFT code, r²SCAN single point with band energies (18 atoms, 5×5×5 k-mesh, bands at 14 k-points): 28 s on 4 vCPUs (Intel Xeon).", "Its runs, timed or not, include those on the perfect crystal, and any on an element, but not those behind its hull of competing phases."]}}